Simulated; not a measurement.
{"formula": "BaDyCuTe3", "space_group": "Cmcm", "property": "barrier to an ion's migration", "of": {"ion": "Cu", "charge": 1, "mechanism": "interstitial", "path": "the easiest"}, "method": {"name": "r²SCAN+rVV10 in a supercell, on paths from nudged elastic bands in the learned potential PET-OMat", "program": "Our DFT code, with UPET 0.3.1 and ASE 3.30 for the paths", "known_error": "For insulators' own interstitials we have compared only four barriers with measurements, and plain r²SCAN was 0.2 to 0.4 eV too low for F in three fluorites, and 0.06 for Ag in AgBr."}, "notes": ["The barrier is the least energy, above the lowest form of one isolated interstitial, at which the hops that were found join into an endless path. The energy to make the interstitial, its binding to other defects, and zero-point motion are left out.", "The supercell has 60 atoms and repeats every 11.3 Å, with the crystal's lattice held. The interstitial is made by adding Cu⁺, against a uniform background charge, so no polaron goes with it.", "The potential's own figures, the hops' lengths and the size corrections come from structures that the learned potential PET-OMat relaxed and DFT didn't. The potential was trained on PBE, and has no notion of charge.", "Each energy has its own size correction, for the strain between the defect and its periodic copies, which the potential finds in a cell of 240 atoms.", "The limiting hop is that of DFT's path, and needn't be the one that sets the potential's own barrier.", "The search follows a limited number of forms and hops, and can miss a lower path.", "Fixed settings of the search for hops, unless a run says otherwise: BFGS relaxes the defect's forms to 0.015 eV/Å or for 150 steps, whichever comes first. Each hop is first relaxed halfway along, in up to 5 of the roomiest ways past the atoms in between. Only hops that may bear on a barrier, and a few more, get a band, by one of those ways. Another way gets one only if its middle lies below that band's top, so a lower way can be missed. A band starts with 5 to 9 images between its ends, and has springs of 1 eV/Å² and the improved tangent. FIRE moves it to 0.3 eV/Å or for 25 steps, and then, with its top image climbing and looser limits for the others, to 0.04 eV/Å or for 80 steps. A band that passes a resting place is split there. A top image that hasn't settled is then moved on its own, by BFGS. A hop is given up if its ends relax to other places, if over 0.12 eV/Å is left on its top image, or if an atom jumps over 2.2 Å between images. In a larger cell BFGS relaxes each form and saddle to 0.01 eV/Å or for 110 steps, with a saddle kept from moving along its unstable mode, or along its band if none is found. It counts as lost there if its fastest atom's distance to one of its 4 nearest neighbours changes by over 0.3 Å. Any band still running 120 minutes into the search is stopped, and so is any relaxation at 180 minutes.", "Fixed settings of the denser bands in PET-OMat: up to 12 hops that still have no saddle, and may decide the easiest path or the barrier that was asked for, get such bands from two starts, and keep the lower. Those have 7 to 35 images between their ends, whatever number the run has set, and springs of 5 eV/Å². FIRE moves them whole for up to 250 steps, and only then do their top images climb, by BFGS. They are given up 220 minutes into the search, and in this potential the search's other two limits on time are 180 minutes longer than usual.", "Fixed settings of DFT's correction of a hop: it takes up to 10 quasi-Newton steps, which start from the potential's force constants and move no atom over 0.2 Å. They end once the next is predicted to change the energy by under 0.02 eV, or 0.06 after the last that is allowed, and that change is added. A saddle whose first forces reach 0.15 eV/Å (rms) is also tested by a step off it, if any step is left.", "The values leave out spin–orbit coupling.", "The remaining notes are on the crystal's structure and ground state.", "Dy is calculated as trivalent, with its 4f electrons held in the core, so their moment and levels are left out. Its PAW file is pslibrary's, regenerated with an added f projector that was set by agreement with VASP.", "r²SCAN+rVV10 puts Cu's and Ag's filled d levels too high, so such a compound's gap is typically 0.6 to 1.1 eV too narrow, and can close.", "With spin–orbit coupling a gap in r²SCAN+rVV10 is usually too narrow, so it needn't be nearer the real one than the gap without.", "The ground state's values with spin–orbit coupling are our DFT code's without it, plus the changes that VASP finds in r²SCAN, since our DFT code can't add it with our PAW files that hold 4f electrons in the core."], "caution": "Some of these results are doubtful; see the notes after them.", "structure": {"cell": {"a": 4.401, "b": 14.794, "c": 11.325}, "sites": [["Ba", "4c", 0, 0.2507, 0.25], ["Dy", "4a", 0, 0, 0], ["Cu", "4c", 0, 0.5331, 0.25], ["Te", "4c", 0, 0.9305, 0.25], ["Te", "8f", 0, 0.3628, 0.5609]], "relaxed_in": "r²SCAN+rVV10", "starting_structure": "a calculated one from the Materials Project"}, "values": {"barrier_eV": 0.77, "path_crosses_the_crystal": "along a", "hops_calculated_in_DFT": [{"between": "form A and form A", "length_Å": 3.11, "saddle_above_the_lowest_form_eV": 0.77}, {"between": "form D and form C", "atoms_move_by_Å": [1.29, 1.21], "saddle_above_the_lowest_form_eV": 0.82}, {"between": "form B and form D", "atoms_move_by_Å": [2.4, 1.93], "saddle_above_the_lowest_form_eV": 0.91}, {"between": "form B and form D", "atoms_move_by_Å": [2.4, 1.93], "saddle_above_the_lowest_form_eV": 0.91}], "energy_above_the_lowest_form_eV": {"form A": 0.0, "form D": 0.76, "form C": 0.8}, "neighbours_of_the_moving_ion": {"at_the_limiting_saddle": "2 Te at 2.39 Å and 2 Ba at 3.26 Å", "nearest_other_atom_there": "Te at 3.72 Å", "nearest_Te_there_had_they_not_moved": "2.12 Å"}, "size_correction_in_the_barrier_eV": -0.04, "by_the_learned_potential_alone": {"barrier_eV": 0.74, "energies_along_the_limiting_hop_without_size_correction_eV": [0.0, 0.19, 0.59, 0.79, 0.61, 0.2, 0.01], "limiting_hop_bows_by_Å": 0.0}}, "ground_state": {"method": "r²SCAN+rVV10", "program": "our DFT code", "energy_above_hull_meV_per_atom": 0, "magnetic_order_without_4f_moments": "none"}, "notes_on_the_results": {"notes": ["As the potential relaxes it, without DFT, the interstitial can rest in several forms. Form A is at (0.00, 0.18, 0.55), with 4 Te at 2.61 to 2.73 Å and 1 Dy at 2.95 Å. Form B, which is 0.19 eV higher, is at (0.50, 0.05, 0.62), with 4 Te at 2.53 to 2.75 Å, 2 Dy at 2.89 Å and 1 Cu at 2.35 Å. Form C, which is 0.64 eV higher, is a pair of Cu atoms 2.45 Å apart, in place of one on a site of Cu. Form D, which is 0.72 eV higher, is at (0.50, 0.58, 0.19), with 3 Te at 2.53 to 2.67 Å, 1 Dy at 2.80 Å, 1 Ba at 3.04 Å and 2 Cu at 2.50 Å.", "For the lowest interstitial, 1 of the other forms and 1 of the other saddles, DFT's energy is that of a structure which the potential relaxed and DFT didn't, since DFT's forces on it were already small.", "On the potential's interstitial and saddle, r²SCAN+rVV10 found forces of 0.06 eV/Å (rms). Relaxing the saddle in r²SCAN+rVV10 moved atoms by up to 0.05 Å. That took 1 step for the saddle.", "Of 22 candidate hops, the potential has a finished band for 12. The search dropped 8 of the 22 beforehand, for lying over about 5 eV halfway or for sliding to another resting place. With no correction for the cell's size, it has the limiting hop's top at 0.79 eV. The lowest hops that this calculation left to the potential are one from form B to form B, in which 2 atoms move, but not in step, by 1.93 and 1.93 Å, with its top at 0.21 eV; one from form B to form C, in which 2 atoms move together, by 2.54 and 1.30 Å, at 0.78 eV; one from form A to form B, of 3.07 Å, at 1.09 eV. Those with no finished band include one from form B to form C, in which 2 atoms move, by 3.88 and 1.29 Å, whose roughly relaxed middle lies at 1.11 eV.", "By the potential alone, on structures that it relaxed and with its size corrections, joining hops into one network in the ac plane takes 0.32 eV more than its own easiest path.", "Joining hops into one network in all three directions takes 1.36 eV, by a calculation that rests partly on structures which only the potential relaxed.", "To the potential this lattice is squeezed, with a mean pressure of 1.2 GPa, which can shift its own values.", "In the supercell the potential has 0.73 eV for the saddle that limits its own easiest path, and on the same structures, with no atom moved, a second potential, MACE-MPA-0, has 0.70 eV.", "The remaining notes are on the crystal's structure and ground state.", "The ground state's band edges weren't searched for again with spin–orbit coupling, so its gap with that may be too wide."]}, "run_times": {"this_property": ["The learned potential PET-OMat, relaxations and nudged elastic bands for an interstitial's hops, then single points of the smaller cell in MACE-MPA-0 (61 atoms, at least 12 paths, minima and saddles relaxed again with 241 atoms): 43 min on 16 vCPUs (AMD EPYC).", "The learned potential PET-OMat, finite-difference Hessian to precondition DFT's steps, 7 runs (61 atoms): 22 to 26 s each on 4 vCPUs, summing to 2.9 min.", "Our DFT code, r²SCAN+rVV10 single point, 11 runs (61 atoms, 4 k-points, charged cell): 14 s to 2.0 min each on 16 vCPUs, summing to 7.5 min.", "Together these used 14 vCPU-hours."]}}